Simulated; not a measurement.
{"formula": "Pd2Sn", "space_group": "P6_3/mmc", "property": "relaxed structure and formation energy", "method": {"name": "r²SCAN", "program": "dft", "known_error": "On alloys and other crystals with few anions or none in our tests, it missed measured formation enthalpies by 0.05 eV per atom and volumes by 1.5% on average. Its competing phases and elements may have used any of our builds. Put on one zero, their energies agreed within 0.13 meV per atom in nine of ten, but about one magnetic run in fifty ended in another state."}, "notes": ["A learned potential took the relaxation's first steps, and DFT finished it. No distortion of lower symmetry was looked for, except any that an order of spins or orbitals brings, so the crystal may be unstable against one.", "The values with spin–orbit coupling rest on a further run, with no atom moved. All the others leave it out.", "The hull is built from a list of measured and predicted phases of these elements, in the same method. Most of those were relaxed by a learned potential and then loosely by DFT, which in a few left the potential's cell as it was.", "In our tests the cohesive energies of 22 transition metals missed by 0.4 eV per atom on average, and a compound carries its elements' errors in proportion.", "The states at the Fermi level are averaged over about 0.1 eV.", "A label such as Pd1 counts that element's sites, in the structure's order.", "The formation energy is relative to fcc Pd (ferromagnetic in r²SCAN, unlike the real metal; the moments lower that metal by about 10 meV per Pd atom) and grey Sn.", "r²SCAN puts grey tin, the reference for Sn, about 0.1 eV per atom too far below white tin, the metal (against the real difference in Mehl et al., arXiv:2010.07168). So a metal's formation energy can be about 0.1 eV too high for each Sn atom, as our fit to measured intermetallics also finds, with a wide scatter. That changes its energy above the hull only where elemental Sn is a competing phase."], "structure": {"cell": {"a": 4.525, "c": 5.674}, "sites": [["Pd", "2a", 0, 0, 0], ["Pd", "2c", "1/3", "2/3", 0.25], ["Sn", "2d", "1/3", "2/3", 0.75]], "relaxed_in": "r²SCAN", "before_relaxation": {"source": "a calculated one from the Alexandria database", "space_group": "P6_3/mmc", "cell": {"a": 4.567, "c": 5.714}, "sites": [["Pd", "2a", 0, 0, 0], ["Pd", "2c", "1/3", "2/3", 0.25], ["Sn", "2d", "1/3", "2/3", 0.75]]}}, "values": {"formation_energy_eV_per_atom": -0.499, "energy_above_hull_meV_per_atom": 29, "cohesive_energy_eV_per_atom": 4.32, "band_gap_eV": 0.0, "states_at_fermi_level_per_eV_per_atom": 0.42, "unenhanced_sommerfeld_coefficient_mJ_per_K2_per_mol_of_atoms": 0.99, "density_g_per_cm3": 10.94, "volume_Å3_per_atom": 16.77, "magnetic_order": "none", "formation_energy_with_spin_orbit_eV_per_atom": -0.492, "band_gap_with_spin_orbit_eV": 0.0, "states_at_fermi_level_with_spin_orbit_per_eV_per_atom": 0.42, "dimensions_of_bonding": 3, "is_polar": false, "nearest_neighbours_Å": {"Pd–Sn": 2.61, "Pd–Pd": 2.84}, "neighbours": {"Pd1": "8 Pd (2 at 2.84 and 6 at 2.97 Å) and 6 Sn at 2.97 Å", "Pd2": "5 Sn (3 at 2.61 and 2 at 2.84 Å) and 6 Pd at 2.97 Å", "Sn": "11 Pd (3 at 2.61, 2 at 2.84 and 6 at 2.97 Å)"}, "shortest_distances_of_other_pairs_Å": {"Sn–Sn": 3.86}, "lowest_mixture_of_other_formulas": [{"formula": "Pd5Sn3", "space_group": "C2/c", "share_of_atoms": 0.667, "formation_energy_eV_per_atom": -0.523, "structure_is_by_analogy": true}, {"formula": "Pd3Sn", "space_group": "Pm-3m", "share_of_atoms": 0.333, "formation_energy_eV_per_atom": -0.5, "structure_is_from": "the Materials Project"}], "energy_above_that_mixture_meV_per_atom": 17}, "measured": ["Measured on Pd2Sn (C37, Pnma): band gap 0 eV (a metal, no gap).", "Measured on Pd2Sn (paolovite, Pnma): density 11.08 g/cm³ (calculated from cell, X-ray)."], "notes_on_the_results": {"notes": ["The crystal lies 29 meV per atom above another structure of this formula, one from the Materials Project in space group Pnma. That structure has a formation energy of −0.528 eV per atom and 16.8 Å³ per atom, and is listed with 12 atoms in its primitive cell. On its own mesh of k-points, that structure's gap is zero in r²SCAN. The Materials Project or the COD lists a sample in that space group.", "No lower state came from starting with parallel spins."]}, "run_times": {"relaxation_and_ground_state": ["The learned potential PET-MAD, first guess at the structure, which DFT may not use (6 atoms): 19 s on 4 vCPUs (AMD EPYC).", "r²SCAN single point, 5 runs (6 atoms): from 4 s (100 k-points, spin-polarised) to 6 s (384 k-points, spin-polarised, light settings) on 4 vCPUs (AMD EPYC), summing to 26 s.", "r²SCAN relaxation (6 atoms, 448 k-points, 5 steps): 6 s on 4 vCPUs (AMD EPYC).", "r²SCAN single point with band energies (6 atoms, 567 k-points, bands at 201 k-points): 9 s on 4 vCPUs (AMD EPYC).", "r²SCAN single point with density of states (6 atoms, 245 k-points, 1,960-point k-mesh for the density of states): 9 s on 4 vCPUs (AMD EPYC).", "r²SCAN+SOC single point with density of states (6 atoms, 245 k-points, 1,960-point k-mesh for the density of states): 9 s on 16 vCPUs (AMD EPYC).", "Together these used 7.0 vCPU-minutes."]}}